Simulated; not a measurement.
{"formula": "K2Li2TiSe4", "space_group": "I-42m", "property": "refractive index and optical absorption", "method": {"name": "r²SCAN+rVV10 by independent particles, moved to HSE06's gap, without excitons, local fields, phonons or spin–orbit coupling", "program": "dft", "known_error": "In our tests on 54 crystals with direct gaps over 1.2 eV, it missed the refractive index measured below the gap by 3% on average, while Abbe numbers were about a quarter too high, and absorption near the edge was often only half the measured."}, "notes": ["The onsets share the error of HSE06's gap. In our tests on 150 semiconductors to which it gave 1 to 4 eV, HSE06 missed the measured gap by 0.3 eV on average, and was up to about 1 eV too narrow in ionic ones.", "Coordinates of k are in the reciprocal axes of the conventional cell.", "The remaining notes are on the crystal's structure and ground state.", "The gap in r²SCAN+rVV10 is typically 20 to 30% too narrow, by our tests."], "structure": {"cell": {"a": 6.403, "c": 14.108}, "sites": [["K", "4e", 0, 0, 0.2786], ["Li", "4c", 0, 0.5, 0], ["Ti", "2a", 0, 0, 0], ["Se", "8i", 0.2181, 0.2181, 0.0934]], "relaxed_in": "r²SCAN+rVV10", "starting_structure": "a calculated one, made by putting other elements into a structure from the Materials Project or the Crystallography Open Database and relaxing it with the learned potential PET-OMat"}, "values": {"refractive_index_at_long_wavelengths": 1.96, "electronic_permittivity": 3.82, "refractive_index_at_589_nm": 2.07, "refractive_index_at_589_nm_by_polarisation": {"across c": 2.09, "along c": 2.03}, "birefringence_at_long_wavelengths": 0.036, "birefringence_at_589_nm": 0.051, "abbe_number": 10, "onset_of_direct_absorption_at_1_per_μm_eV": 3.42, "onset_above_band_gap_eV": 0.19, "onset_of_direct_absorption_at_10_per_μm_eV": 3.55, "direct_absorption_at_589_nm_per_μm": 0, "efficiency_of_an_ideal_solar_cell_0.5_μm_thick_by_direct_absorption_percent": 1.5}, "ground_state": {"method": "r²SCAN+rVV10", "program": "dft", "energy_above_hull_meV_per_atom": 70, "magnetic_order": "none"}, "notes_on_the_results": {"notes": ["Every transition is moved up by 0.73 eV, which makes the least direct gap 3.42 eV, as in HSE06. The band gap in HSE06 is 3.23 eV, and without phonons nothing is absorbed between the two.", "The transition across r²SCAN+rVV10's least direct gap, at a point near k = (0.53, 0, 0), is weak: its Kane energy 2|p|²/m is 0.09 eV, as a mean over polarisations (0.13 across c and 0.00 along c). The first transition at that point whose mean Kane energy is 1 eV or more lies 1.20 eV higher.", "Some polarisation reaches 1 per μm at 3.42 eV, and at 3.71 eV all of them do, a spread of 0.30 eV. By axis, it is first reached at 3.42 eV across c and 3.71 eV along c.", "Up to 10 eV, the mean ε₂, smoothed by 0.1 eV, has 5 peaks, of which the lowest in energy and the most prominent are 3.9 at 3.8 eV, 4.4 at 4.4 eV, 5.2 at 5.3 eV and 6.3 at 6.3 eV.", "The remaining notes are on the crystal's structure and ground state.", "The crystal lies 70 meV per atom above another structure of this formula, one from our own calculations in space group P2/c."]}, "run_times": {"this_property": ["HSE06 single point with band energies (9 atoms, 32 k-points, bands at 4 k-points): 28 s on 16 vCPUs (Intel Xeon).", "r²SCAN+rVV10 single point with independent-particle optics (9 atoms, 75 k-points, 106 bands, k·p interpolation between the k-points): 63 s on 4 vCPUs (Intel Xeon).", "r²SCAN+rVV10 single point with independent-particle optics (9 atoms, 75 k-points, 1 k-point for the optics, 26 empty bands): 59 s on 4 vCPUs (Intel Xeon).", "Together these used 16 vCPU-minutes."]}}